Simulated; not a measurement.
{"formula": "Ba4SrIn", "space_group": "P4/mmm", "property": "magnetic ground state among collinear orders", "method": {"name": "r²SCAN", "program": "dft", "known_error": "On metals with no moment on V to Ni or in an f shell in our tests, it told rightly whether a magnet has a net moment or is an antiferromagnet in 4 of 7, gave moments to 7 of 18 that have no magnetic order, and made weak magnets' moments several times too large. Its competing phases and elements may have used any of our builds. Put on one zero, their energies agreed within 0.13 meV per atom in nine of ten, but about one magnetic run in fifty ended in another state."}, "notes": ["The moments are spins alone, and a site's is that within a sphere whose radius is about 0.4 of its atom's shortest bond.", "A label such as Ba1 counts that element's sites, in the structure's order."], "caution": "Some of these results are doubtful; see the notes after them.", "values": {"magnetic_order": "antiferromagnetic", "kind_of_order_is_decided_in_this_method": true, "net_moment_μB_per_formula_unit": 0.0, "site_moments_μB": {"Ba1": [0.05, -0.05], "Ba2": [0.06, -0.06], "In": [0.22, -0.22]}}, "structure": {"cell": {"a": 4.247, "c": 18.676}, "sites": [["Ba", "2g", 0, 0, 0.3894], ["Ba", "2h", 0.5, 0.5, 0.1851], ["Sr", "1a", 0, 0, 0], ["In", "1d", 0.5, 0.5, 0.5]], "relaxed_in": "r²SCAN", "starting_structure": "a calculated one from the Alexandria database"}, "ground_state": {"method": "r²SCAN", "program": "dft", "energy_above_hull_meV_per_atom": 32}, "notes_on_the_results": {"notes": ["By their coarse meshes of k-points, the list's energies can be several meV off.", "Spins are parallel out to 18.02 Å, and opposed in all of the In–In pairs at 18.68 Å and in none at 18.99 Å. The spins form alternating (001) layers, 18.7 Å apart. DFT often gives a metal weak moments that the real one lacks, so this one's may not be real.", "This is the lowest state found from 12 collinear starts. The list's distances and energies, per In, are from rougher runs with fewer k-points, on the structure relaxed from parallel spins. With the two compared states relaxed and with the full k-points, this state lies 94 meV per In below parallel spins."]}}